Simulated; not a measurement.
{"formula": "HgMn4Br8", "space_group": "R-3m", "property": "a calculation that gave no result", "of": {"calculation": "magnetocrystalline anisotropy", "settings": {"functional": "r2SCAN", "self-consistent": false}}, "method": {"name": "magnetocrystalline anisotropy, for the crystal as relaxed in r²SCAN+U+rVV10 (U = 1.7 eV on Mn)", "program": "dft"}, "notes": ["The remaining notes are on the crystal's structure and ground state.", "In our tests on five chlorides and bromides, the gap in r²SCAN with a U was up to 1.5 eV too narrow.", "r²SCAN+U+rVV10 can choose the wrong magnetic order, or give one to a crystal that really has none."], "caution": "The crystal's structure or ground state is in some doubt; see the notes after the results.", "structure": {"cell": {"a": 7.72, "c": 26.656}, "sites": [["Hg", "3a", 0, 0, 0], ["Mn", "3b", 0, 0, 0.5], ["Mn", "9d", 0.5, 0, 0.5], ["Br", "6c", 0, 0, 0.2239], ["Br", "18h", 0.1663, 0.8337, 0.5569]], "relaxed_in": "r²SCAN+U+rVV10 (U = 1.7 eV on Mn)", "starting_structure": "a calculated one from the Alexandria database"}, "ground_state": {"method": "r²SCAN+U+rVV10", "program": "dft", "energy_above_hull_meV_per_atom": 72, "magnetic_order": "ferromagnetic", "kind_of_order_is_decided_in_this_method": false}, "notes_on_the_results": {"notes": ["The anisotropy is not settled, since the spins' response to spin–orbit coupling comes out unstable. An unstable response may be the method's fault, or the calculated collinear order may be no minimum.", "The remaining notes are on the crystal's structure and ground state.", "The crystal's strongest bonds, judged by their lengths, formed layers before its relaxation, and now form a three-dimensional network.", "The magnetic order is undecided, since the lowest states are too close to rank with confidence.", "The gap depends on the order: in r²SCAN+U+rVV10 and on the same k-points, another state, with opposed spins and no net moment, has a gap that is 0.14 eV wider."]}, "run_times": {"this_calculation": ["r²SCAN single point with force-theorem magnetic anisotropy, stopped by an error, 3 runs (13 atoms, 25 k-points, spin-polarised): 28 to 50 s each on 16 vCPUs (Intel Xeon), summing to 1.8 min."]}}